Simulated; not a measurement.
{"formula": "Ca2ZnSn2", "space_group": "C2/m", "property": "Mössbauer parameters", "of": {"nucleus": "119Sn"}, "method": {"name": "r²SCAN", "program": "dft", "known_error": "In our tests its isomer shifts missed 27 measured ones by 0.12 mm/s on average, and its splittings were typically a quarter off, and too large for tin(II)."}, "notes": ["The parameters are for atoms at rest. Velocities are for the γ ray of 23.87 keV. The splitting has the sign of eQVzz, for the excited level's tabulated quadrupole moment Q of −132 mb (Stone, IAEA, INDC(NDS)-0833, 2021). A site's number counts its element's sites in the structure's order.", "The isomer shift is against CaSnO₃ or SnO₂, from the density at the nucleus by a straight line that is fitted to the measured shifts of 27 sites. How well it ranks similar crystals hasn't been tested.", "Spin–orbit coupling is left out, which can move the gradients at and beside Sn. In our tests it moved some heavy elements' by next to nothing, and Bi's in Bi₂Se₃ by over half.", "Where the asymmetry is near 1, the signs and Vzz's axis say little."], "values": {"sites": {"Sn1": {"isomer_shift_mm_per_s": 1.91, "quadrupole_splitting_mm_per_s": -1.06, "Vzz_1e21_V_per_m2": 12.3, "asymmetry": 0.51, "Vzz_axis": "towards a neighbouring Sn"}, "Sn2": {"isomer_shift_mm_per_s": 1.9, "quadrupole_splitting_mm_per_s": -1.61, "Vzz_1e21_V_per_m2": 17.4, "asymmetry": 0.86, "Vzz_axis": "along c (towards a neighbouring Sn)"}}, "mean_isomer_shift_mm_per_s": 1.9}, "structure": {"cell": {"a": 11.258, "b": 4.773, "c": 11.161, "beta": 118.15}, "sites": [["Ca", "4i", 0.0122, 0, 0.3331], ["Ca", "4i", 0.18, 0, 0.1031], ["Zn", "4i", 0.2827, 0, 0.6502], ["Sn", "4i", 0.3535, 0, 0.4366], ["Sn", "4i", 0.4771, 0, 0.1199]], "relaxed_in": "r²SCAN", "starting_structure": "a calculated one from the Alexandria database"}, "ground_state": {"method": "r²SCAN", "program": "dft", "energy_above_hull_meV_per_atom": 34, "magnetic_order": "none"}, "notes_on_the_results": {"notes": ["By Löwdin's projections, Sn1's valence shell holds 1.52 s and 3.48 p electrons, of which the p orbital along the axis of Vzz holds 0.97 electrons, and the two across it 1.26 each on average; Sn2's valence shell holds 1.46 s and 3.47 p electrons, of which the p orbital along the axis of Vzz holds 0.92 electrons, and the two across it 1.27 each on average. These counts move charge from anions to cations, so they compare only between sites with like neighbours, and to about 0.03 electron. In our tests such counts followed large changes of a gradient, but not always those of about 10%. In a few test crystals an s electron was worth about +3.6 mm/s of shift, and a p electron −0.4."]}, "run_times": {"this_property": ["r²SCAN single point with electric field gradients, 2 runs (10 atoms): 32 s (1,512 k-points) and 46 s (810 k-points) on 16 vCPUs.", "r²SCAN single point (10 atoms, 450 k-points): 17 s on 16 vCPUs (Intel Xeon).", "Together these used 25 vCPU-minutes."]}}